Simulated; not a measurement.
{"formula": "Sc3ZrO", "space_group": "Cm", "property": "electric field gradients and quadrupole couplings", "method": {"name": "r²SCAN", "program": "dft", "known_error": "In our tests on 74 crystals, none a known magnet or with a U, 83 quadrupole couplings lay typically 10% from the measured ones, but small ones can be far off, and in four salts with nearly degenerate d orbitals Fe's Mössbauer splittings were mostly 1.6 to 3 times too large."}, "notes": ["The gradients are for atoms at rest. Vzz is the tensor's principal value of largest size. A coupling is the size of eQVzz/h, for the isotope's tabulated quadrupole moment Q (Stone, IAEA, INDC(NDS)-0833, 2021). A site's number counts its element's sites in the structure's order.", "The remaining notes are on the crystal's structure and ground state.", "r²SCAN can give a metal moments that are too large, or that the real one lacks, and can choose the wrong order."], "caution": "Some of these results are doubtful; see the notes after them.", "structure": {"cell": {"a": 10.369, "b": 6.43, "c": 5.758, "beta": 90.08}, "sites": [["Sc", "2a", 0, 0, 0], ["Sc", "2a", 0.2385, 0, 0.6424], ["Sc", "4b", 0.0004, 0.2483, 0.4583], ["Sc", "4b", 0.2515, 0.2514, 0.1649], ["Zr", "2a", 0.5039, 0, 0.9431], ["Zr", "2a", 0.7605, 0, 0.6494], ["O", "2a", 0.1305, 0, 0.3104], ["O", "2a", 0.8724, 0, 0.3078]], "relaxed_in": "r²SCAN", "starting_structure": "a calculated one from the Alexandria database"}, "values": {"sites": {"Sc1": {"Vzz_1e21_V_per_m2": 2.89, "asymmetry": 0.85, "Vzz_axis": "along a", "isotope": "45Sc", "quadrupole_coupling_size_MHz": 15.4, "highest_NQR_line_MHz": 3.04}, "Sc2": {"Vzz_1e21_V_per_m2": 2.11, "asymmetry": 0.2, "Vzz_axis": "at 79° to its shortest bond (to O)", "isotope": "45Sc", "quadrupole_coupling_size_MHz": 11.2, "highest_NQR_line_MHz": 2.39}, "Sc3": {"Vzz_1e21_V_per_m2": -1.94, "asymmetry": 0.34, "isotope": "45Sc", "quadrupole_coupling_size_MHz": 10.3, "highest_NQR_line_MHz": 2.19}, "Sc4": {"Vzz_1e21_V_per_m2": -2.33, "asymmetry": 0.78, "isotope": "45Sc", "quadrupole_coupling_size_MHz": 12.4, "highest_NQR_line_MHz": 2.48}, "Zr1": {"Vzz_1e21_V_per_m2": 3.35, "asymmetry": 0.7, "isotope": "91Zr", "quadrupole_coupling_size_MHz": 14.2, "highest_NQR_line_MHz": 3.96}, "Zr2": {"Vzz_1e21_V_per_m2": 3.49, "asymmetry": 0.97, "isotope": "91Zr", "quadrupole_coupling_size_MHz": 14.9, "highest_NQR_line_MHz": 3.95}, "O1": {"Vzz_1e21_V_per_m2": -1.11, "asymmetry": 0.24, "isotope": "17O", "quadrupole_coupling_size_MHz": 0.689, "highest_NQR_line_MHz": 0.204}, "O2": {"Vzz_1e21_V_per_m2": -1.32, "asymmetry": 0.63, "isotope": "17O", "quadrupole_coupling_size_MHz": 0.82, "highest_NQR_line_MHz": 0.231}}}, "ground_state": {"method": "r²SCAN", "program": "dft", "energy_above_hull_meV_per_atom": 34, "magnetic_order": "antiferromagnetic"}, "notes_on_the_results": {"notes": ["At Zr1, Zr2, O1 and O2, a coarser mesh of k-points may change the gradient by up to a quarter, or by 0.04 × 10²¹ V/m² where it is small.", "The gradients are those of the magnetic state, whose order, uneven filling of the orbitals or slight distortion can give a site a gradient or an asymmetry that the structure's symmetry forbids. Where it makes a site's atoms differ, the largest is given. Vzz runs from −2.33 to +2.30 at Sc4. An NQR line leaves out the hyperfine field of that order, which would split it.", "Where the asymmetry is near 1, Vzz's sign and axis say little."]}, "run_times": {"this_property": ["r²SCAN single point with electric field gradients, 2 runs (20 atoms, spin-polarised): 8.8 min (240 k-points) and 19 min (504 k-points) on 16 vCPUs (AMD EPYC)."]}}